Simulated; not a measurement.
{"formula": "LaHCl2", "space_group": "P6_3/mmc", "property": "one free layer's structure and bands, and the energy to peel it off the crystal", "method": {"name": "r²SCAN+rVV10, with HSE06 for the gap that is marked so", "program": "dft", "known_error": "In our tests its exfoliation energies lay within the wide scatter of measurements for three crystals and 35% under the one measurement for a fourth, the gaps of 11 monolayers were on average a fifth narrower than tunnelling spectra give on a substrate (which itself narrows them), and the ionisation energies of three dichalcogenides were within 0.15 eV of the usual values on a substrate, so that with the narrow gaps their affinities came out 0.4 to 0.6 eV too large, while wide-gap BN's ionisation energy was 1.5 eV too small. Those tests were all without HSE06."}, "notes": ["The layer's values leave out spin–orbit coupling.", "The shortest contact between the crystal's layers is Cl–Cl.", "The layer was relaxed with about 14 Å of vacuum between its images, keeping its symmetry, and wasn't tested for distortions or unstable vibrations. Its cell is converged to about 0.3% by its stress, with any steps made between relaxations in fixed cells.", "The space group and the ground state are the bulk crystal's, as are the sizes of the errors in the later notes, though their warnings about the method hold for the layer too.", "The remaining notes are on the crystal's structure and ground state.", "The gap of a halide in r²SCAN+rVV10 is typically 25 to 35% too narrow, by our tests."], "caution": "Some of these results are doubtful; see the notes after them.", "values": {"exfoliation_energy_meV_per_Å2": 11.7, "exfoliation_energy_meV_per_atom": 41, "layer_band_gap_eV": 4.74, "layer_gap_is_direct": false, "layer_least_direct_gap_eV": 4.91, "layer_valence_top_at": "a point 0.3 of the way from Γ to K", "layer_conduction_bottom_at": "K", "layer_band_gap_hse06_eV": 5.86, "layer_ionisation_energy_eV": 7.92, "layer_electron_affinity_eV": 3.19, "layer_magnetic_order": "none", "layer_thickness_between_outermost_nuclei_Å": 3.56, "layer_strain_when_freed_percent": 0.0, "layer_spacing_in_the_crystal_Å": 6.42, "shortest_contact_between_layers_Å": 3.69}, "structure": {"free_layer": {"layer_group_in_its_standard_setting": "p-6m2", "cell": {"a": 4.033, "b": 4.033, "gamma": 120.0}, "columns": ["element", "x", "y", "height_Å"], "atoms": [["La", 0.6667, 0.3333, 0.0], ["H", 0.3333, 0.6667, 0.0], ["Cl", 0.0, 0.0, -1.781], ["Cl", 0.0, 0.0, 1.781]], "relaxed_in": "r²SCAN+rVV10"}, "bulk_crystal": {"cell": {"a": 4.033, "c": 12.839}, "sites": [["La", "2b", 0, 0, 0.25], ["H", "2c", "1/3", "2/3", 0.25], ["Cl", "4f", "1/3", "2/3", 0.6116]], "relaxed_in": "r²SCAN+rVV10", "starting_structure": "a calculated one, made by putting other elements into a structure from the Materials Project or the Crystallography Open Database and relaxing it with the learned potential PET-OMat"}}, "ground_state": {"method": "r²SCAN+rVV10", "program": "dft", "energy_above_hull_meV_per_atom": 0, "magnetic_order": "none"}, "notes_on_the_results": {"notes": ["Where the edges lie is less sure than the gap, since other valleys may come close.", "In HSE06, by the DFT code, at the same positions and without spin–orbit coupling, the layer's gap is 5.86 eV, indirect by 0.19 eV. The crystal's gap in HSE06 is 5.69 eV."]}, "run_times": {"this_property": ["r²SCAN+rVV10 single point, 7 runs: from 3 s (4 atoms, 36 k-points, cell with vacuum) to 9 s (8 atoms, 108 k-points) on 4 vCPUs (AMD EPYC), summing to 40 s.", "r²SCAN+rVV10 relaxation in a fixed cell, 3 runs: from 8 s (8 atoms, 108 k-points, 3 steps) to 10 s (4 atoms, 36 k-points, cell with vacuum, 4 steps) on 4 vCPUs (AMD EPYC), summing to 27 s.", "r²SCAN+rVV10 single point with band energies, 3 runs (4 atoms, 36 k-points, cell with vacuum): from 6 s (bands at 24 k-points) to 15 s (bands at 48 k-points) on 4 vCPUs (AMD EPYC), summing to 30 s.", "HSE06 single point with band energies, 2 runs (50 k-points): 10 s (8 atoms, bands at 3 k-points) and 18 s (4 atoms, bands at 5 k-points, cell with vacuum) on 16 vCPUs (AMD EPYC).", "Together these used 14 vCPU-minutes."]}}